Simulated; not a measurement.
{"formula": "Cr0.25Ti0.75B2", "space_group": "P6/mmm", "property": "random alloy", "of": {"alloy": "Cr1-xTixB2", "x": 0.75}, "method": {"name": "r²SCAN on a special quasirandom cell of 60 atoms, at 0 K and without the entropy of mixing", "program": "The DFT code, and icet 4.0 for the arrangement", "known_error": "We have no test on such alloys, and in our tests on eight alloys of two metals, the mixing energy missed the measured or fitted one by 17 meV per atom on average, and by 48 in Cu–Au."}, "notes": ["In our tests on metals, r²SCAN made strong magnets' moments 14% too large on average, and gave moments to many that have no magnetic order, which can also shift a mixing energy.", "The distances are means over each shared site's 12 nearest atoms.", "r²SCAN puts the magnetic metals Cr, Fe and Co too low in energy beside many of their compounds, so one that has been made can seem unstable, most of all where that element is among its competing phases. In our tests, the formation energies of CoSb, Co₂P, Zr₂Co, HfCo₂, FeGe, FeSi and Cr₃Si lay about 0.1 to 0.2 eV per atom above measured ones, but those of Pt's alloys with Cr or Fe (CrPt₃, FePt, FePt₃ and Fe₃Pt) lay about as far below."], "values": {"mixing_energy_meV_per_atom": 24.7, "interaction_parameter_eV_per_shared_site": 0.395, "formation_energy_eV_per_atom": -0.9, "net_spin_moment_μB_per_atom": null, "mean_sizes_of_spin_moments_in_atomic_spheres_μB": {"Cr": 1.82}, "density_g_per_cm3": 4.68, "volume_Å3_per_atom": 8.33, "volume_above_vegards_law_percent": 0.0, "mean_nearest_neighbour_distances_Å": {"Cr–B": 2.35, "Ti–B": 2.36}}, "structure": {"cell": {"a": 3.012, "c": 3.182}, "sites": [[{"Cr": 0.25, "Ti": 0.75}, "1a", 0, 0, 0], ["B", "2d", "1/3", "2/3", 0.5]], "relaxed_in": "r²SCAN", "starting_structure": "one between the relaxed CrB2 and TiB2, both begun in the structure of CrB2, which is a measured one from the Crystallography Open Database"}, "ground_state": {"method": "r²SCAN", "program": "dft", "energy_above_hull_meV_per_atom": 25}, "notes_on_the_results": {"notes": ["The mixing energy takes the end members on the cell's own k-points, and would be 24.5 meV per atom with them on their usual meshes. In our tests on small cells of metals, the k-points left errors of up to 4 meV per atom in the mixing energy.", "The cell's spins were started in the antiferromagnetic order that was found for CrB2. No other start was tried, so a lower state may exist, and a real alloy's spins may be disordered. The mixing energy is taken from each end member's own lowest state, which for TiB2 has no moments.", "The cell's net moment of 0.02 μB per atom doesn't count as a value, since it depends on how this one arrangement shares the atoms between the two directions of spin.", "The structure is the supercell's average, in CrB2's symmetry, and the atoms lie up to 0.04 Å from its sites. A learned potential took the relaxation's first steps, and DFT finished it.", "The formation energy is relative to antiferromagnetic bcc Cr, ω-Ti (lower in r²SCAN than its usual form) and α-rhombohedral B."]}, "run_times": {"this_property": ["r²SCAN single point, 20 runs: from 3 s (3 atoms, 8×8×8 k-mesh, spin-polarised) to 13 s (6 atoms, 1,848 k-points, spin-polarised) on 4 vCPUs (AMD EPYC), summing to 2.3 min.", "r²SCAN single point, 3 runs (12 atoms, spin-polarised, light settings): from 5 s to 6 s (both of those: 768 k-points) on 16 vCPUs (AMD EPYC), summing to 17 s.", "r²SCAN relaxation (3 atoms, 1,911 k-points, spin-polarised, 7 steps): 7 s on 4 vCPUs (AMD EPYC).", "r²SCAN relaxation, 3 runs (spin-polarised): from 6 s (6 atoms, 792 k-points, 7 steps) to 8 s (3 atoms, 22×22×22 k-mesh, 6 steps) on 16 vCPUs (AMD EPYC), summing to 21 s.", "r²SCAN single point with band energies (6 atoms, 1,848 k-points, bands at 670 k-points, spin-polarised): 8 s on 16 vCPUs (Intel Xeon).", "The learned potential PET-MAD, first guess at the structure, which DFT may not use (3 atoms): 12 s on 4 vCPUs (AMD EPYC).", "r²SCAN single point, 5 runs (3 atoms): from 4 s (448 k-points, spin-polarised) to 14 s (4,320 k-points) on 4 vCPUs, summing to 34 s.", "r²SCAN single point, 2 runs (spin-polarised): 9 s (6 atoms, 2,160 k-points) and 3.9 min (60 atoms, 6×6×6 k-mesh) on 16 vCPUs (AMD EPYC).", "r²SCAN relaxation, 2 runs (3 atoms): 8 s (12×12×12 k-mesh, 6 steps) and 19 s (10,164 k-points, 7 steps) on 4 vCPUs (AMD EPYC).", "r²SCAN relaxation (60 atoms, 96 k-points, spin-polarised, 5 steps): 3.2 min on 16 vCPUs (AMD EPYC).", "r²SCAN single point with band energies (3 atoms, 2,028 k-points, bands at 580 k-points): 7 s on 4 vCPUs (AMD EPYC).", "The learned potential PET-OMat, relaxations of the shaken end members, with the choice of their supercell (60 atoms): 23 s on 4 vCPUs (AMD EPYC).", "icet and the learned potential PET-OMat, search for a special quasirandom structure, and its relaxation to start DFT from (60 atoms): 18 s on 4 vCPUs (AMD EPYC).", "Together these used 2.4 vCPU-hours.", "Its runs, timed or not, include those on its pure end members."]}}